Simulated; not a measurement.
{"formula": "KNaLaTaO5", "space_group": "P4/nmm", "property": "elastic stiffness", "method": {"name": "r²SCAN, from the stresses under strains of about 1% with the atoms relaxed, at 0 K", "program": "dft", "known_error": "In our tests of r²SCAN on semiconductors and insulators without moments, the bulk modulus was typically 6% from the measured one (167 crystals), and the shear modulus 4%, mostly too high (57)."}, "notes": ["The constants are the independent ones, in Voigt's notation, with x along a and y in the plane of a and b.", "The first three moduli are a polycrystal's, as Hill's means of Reuss's and Voigt's bounds, and they give the sound speeds and the Debye temperature. The hydrostatic bulk modulus is a single crystal's, in the limit of zero pressure. The minimum conductivity is Cahill's estimate of what vibrations alone would carry in the same solid fully disordered, at high temperature, and isn't the crystal's.", "An elastically stable crystal can still have unstable vibrations.", "The values leave out spin–orbit coupling.", "The remaining notes are on the crystal's structure and ground state.", "In a wide-gap oxide of Ti, V, Nb, Ta, Mo or W, the gap in r²SCAN is typically 0 to 15% below the measured edge of absorption, by our tests."], "values": {"bulk_modulus_GPa": 79.6, "shear_modulus_GPa": 38.6, "young_modulus_GPa": 99.7, "poisson_ratio": 0.29, "elastically_stable": true, "elastic_constants_GPa": {"C11": 177, "C12": 39.6, "C13": 45.8, "C33": 113, "C44": 31.3, "C66": 29.1}, "density_g_per_cm3": 5.51, "hydrostatic_bulk_modulus_GPa": 78.2, "bulk_modulus_bounds_GPa": [78.2, 81.0], "shear_modulus_bounds_GPa": [36.5, 40.7], "universal_anisotropy_index": 0.62, "bulk_over_shear_modulus": 2.06, "young_moduli_along_x_y_z_GPa": [156, 156, 93.6], "linear_compressibilities_along_x_y_z_per_TPa": [3.32, 3.32, 6.16], "longitudinal_sound_speed_km_per_s": 4.88, "transverse_sound_speed_km_per_s": 2.65, "mean_sound_speed_km_per_s": 2.95, "debye_temperature_K": 353, "minimum_lattice_thermal_conductivity_W_per_m_K": 0.91}, "structure": {"origin_choice": 2, "cell": {"a": 5.801, "c": 8.272}, "sites": [["K", "2a", 0.75, 0.25, 0], ["Na", "2c", 0.25, 0.25, 0.2408], ["La", "2b", 0.75, 0.25, 0.5], ["Ta", "2c", 0.25, 0.25, 0.7463], ["O", "2c", 0.25, 0.25, 0.9684], ["O", "8j", 0.0218, 0.0218, 0.6763]], "relaxed_in": "r²SCAN", "starting_structure": "a calculated one from the Materials Project"}, "ground_state": {"method": "r²SCAN", "program": "dft", "energy_above_hull_meV_per_atom": 0, "magnetic_order": "none"}, "run_times": {"this_property": ["r²SCAN relaxation in a fixed cell for the elastic constants, 5 runs (18 atoms, 64 k-points): from 12 s (1 step) to 67 s (6 steps) on 4 vCPUs, summing to 2.6 min."]}}